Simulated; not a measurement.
{"formula": "TlNbO(P2O7)", "space_group": "P2_1/c", "property": "effective masses", "method": {"name": "r²SCAN without spin–orbit coupling or phonons, as the bare bands' conductivity masses, averaged over each edge's carriers at 300 K", "program": "The DFT code and BoltzTraP2 26.3.1"}, "notes": ["A carrier's mass is the harmonic mean over directions.", "The distance to the next band is the least at one k-point, among the states within 0.1 eV of the edge.", "Values are capped at 50 mₑ. A heavier mass is only rough, and the interpolation's noise can make it far too light.", "Coordinates of k are in the reciprocal axes of the conventional cell.", "The remaining notes are on the crystal's structure and ground state.", "In a wide-gap oxide of Ti, V, Nb, Ta, Mo or W, the gap in r²SCAN is typically 0 to 15% below the measured edge of absorption, by our tests."], "caution": "Some of these results are doubtful; see the notes after them.", "values": {"electron_mass_mₑ": 5.3, "electron_masses_by_direction_mₑ": {"along a": 1.8, "along b": "over 50", "normal to the ab plane": "over 50"}, "electron_density_of_states_mass_mₑ": 10, "effective_density_of_conduction_states_at_300_K_per_cm3": 8e+20, "conduction_bottom_at": "Γ", "distance_to_the_next_conduction_band_eV": 0.0, "hole_mass_mₑ": 5.8, "hole_masses_by_direction_mₑ": {"at 2° from a": 2.3, "at 2° from the normal to the ab plane": 18, "along b": 40}, "hole_density_of_states_mass_mₑ": 7.7, "effective_density_of_valence_states_at_300_K_per_cm3": 5.4e+20, "valence_top_at": "zone-boundary point k = (0.5, 0, 0)", "distance_to_the_next_valence_band_eV": 0.0}, "structure": {"cell": {"a": 5.081, "b": 12.828, "c": 12.047, "beta": 111.08}, "sites": [["Tl", "4e", 0.2454, 0.1147, 0.0221], ["Nb", "4e", 0.4061, 0.0736, 0.7029], ["P", "4e", 0.0797, 0.7516, 0.7915], ["P", "4e", 0.191, 0.0865, 0.3867], ["O", "4e", 0.0632, 0.5157, 0.134], ["O", "4e", 0.0759, 0.2002, 0.3401], ["O", "4e", 0.1589, 0.2017, 0.6762], ["O", "4e", 0.2351, 0.6663, 0.3761], ["O", "4e", 0.2557, 0.6651, 0.7649], ["O", "4e", 0.3558, 0.0504, 0.3092], ["O", "4e", 0.3653, 0.1011, 0.5152], ["O", "4e", 0.4551, 0.0541, 0.8517]], "relaxed_in": "r²SCAN", "starting_structure": "a calculated one from the Materials Project"}, "ground_state": {"method": "r²SCAN", "program": "dft", "energy_above_hull_meV_per_atom": 5, "magnetic_order": "none"}, "notes_on_the_results": {"notes": ["Electrons, whose edge lies at Γ: 1.80 mₑ along a, 96 along b and 320 normal to the ab plane, with a harmonic mean of 5.27. Their density-of-states mass, with all bands and valleys, is 10.1 mₑ. At the edge's own wavevector, the next band lies 0.02 eV higher. Among the states within 0.1 eV of the edge, that vertical distance falls to zero.", "The remaining notes are on the crystal's structure and ground state.", "The crystal lies 5 meV per atom above another structure of this formula, one from OQMD in space group C2/m."], "on_the_method": {"known_error": "We have no test on bands as narrow as its electrons' and holes', whose masses depend strongly on the functional, and whose real carriers often hop as small polarons."}}, "run_times": {"this_property": ["r²SCAN single point with band energies, 5 runs (48 atoms, 12 k-points): from 23 s (bands at 30 k-points) to 2.3 min (bands at 320 k-points) on 16 vCPUs (AMD EPYC), summing to 7.4 min.", "BoltzTraP2, band interpolation and Boltzmann transport (48 atoms, 8 bands, 303 irreducible k-points): 3 s on 4 vCPUs (Intel Xeon).", "Together these used 2.0 vCPU-hours."]}}